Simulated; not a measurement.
{"formula": "Ag2CdSnS4", "space_group": "I-42m", "property": "quasiparticle band gap", "method": {"name": "G₀W₀ from r²SCAN with the DFT code's correction for the incomplete basis, without phonons or spin–orbit coupling, but for the values that name the coupling", "program": "The DFT code, with the basis correction from", "known_error": "In our tests on 29 compounds of Ag, G₀W₀ from r²SCAN with the basis correction and the self-energy's diagonal alone missed 16 measured band gaps by 0.2 eV on average (by 7% in the median) and by 0.4 at worst, and was too wide in 4 and too narrow in 12. It lay from 0.27 eV below to 0.70 eV above the 13 measured optical gaps, which excitons can lower, and differed from them by 9% in the median. Spin–orbit coupling was included in those tests."}, "notes": ["For the gap with spin–orbit coupling, each band edge is moved as the coupling moves it in r²SCAN."], "caution": "The crystal's structure or ground state is in some doubt; see the notes after the results.", "structure": {"cell": {"a": 5.705, "c": 11.887}, "sites": [["Ag", "4d", 0, 0.5, 0.25], ["Cd", "2a", 0, 0, 0], ["Sn", "2b", 0, 0, 0.5], ["S", "8i", 0.24, 0.24, 0.3784]], "relaxed_in": "r²SCAN+rVV10", "starting_structure": "a calculated one from the Alexandria database"}, "values": {"band_gap_eV": 1.5, "gap_type": "direct", "valence_top_at": "Γ", "conduction_bottom_at": "Γ", "least_direct_gap_eV": 1.5, "numerical_error_eV": 0.25, "quasiparticle_weight_at_valence_top": 0.74, "quasiparticle_weight_at_conduction_bottom": 0.78, "gap_between_the_same_states_in_r²SCAN_eV": 0.65, "gap_between_the_same_states_with_bare_exchange_eV": 7.1, "band_gap_with_spin_orbit_eV": 1.48, "least_direct_gap_with_spin_orbit_eV": 1.48}, "ground_state": {"method": "r²SCAN+rVV10", "program": "dft", "energy_above_hull_meV_per_atom": 13, "band_gap_eV": 0.61, "band_gap_with_spin_orbit_eV": 0.58, "magnetic_order": "none"}, "notes_on_the_results": {"notes": ["G₀W₀ starts from r²SCAN without rVV10, whose gap on this structure is 0.65 eV.", "On 147 k-points, with the screening and the empty bands cut off at 100 eV, G₀W₀'s gap is an unconverged 1.13 eV between the final edge states. Extrapolating the mesh, from 72 and 147 points, changes that by +0.04 eV. The DFT code's own correction for the incomplete basis, taken from two further runs on that finer mesh, one without it and one with it and with the program's own choice of bands and screening cutoff, changes it by +0.34 eV. The numerical error is about ±0.25 eV, mostly from the basis. The basis's share of that error isn't measured for this crystal, but is taken as 40% of the correction, and at least 0.25 eV.", "The compact d levels of Ag converge very slowly with the basis in GW, so where they form a band edge, the gap rests on the DFT code's correction for that basis, and may be off by a few tenths of an eV.", "As is usual, this G₀W₀ takes only the self-energy's diagonal, and linearises the quasiparticle equation. The weights Z are from the runs without the basis correction.", "The DFT code gives the quasiparticle levels and their correction for the basis, and our own scripts extrapolate them in k-points and interpolate them onto a denser mesh of k-points.", "The remaining notes are on the crystal's structure and ground state.", "Another structure of this formula, one from OQMD in space group Pc, lies 7 meV per atom below the crystal."]}, "run_times": {"this_property": ["G₀W₀@r²SCAN quasiparticle energies with their ground state (8 atoms, 32 k-points, 487 bands, 100 eV screening cutoff): 55 s on 4 vCPUs (AMD EPYC).", "G₀W₀@r²SCAN quasiparticle energies with their ground state, 2 runs (8 atoms, 487 bands, 100 eV screening cutoff): 25 s (72 k-points) and 69 s (147 k-points) on 16 vCPUs (AMD EPYC).", "r²SCAN+rVV10 single point with band energies (8 atoms, 147 k-points, bands at 31 k-points): 29 s on 4 vCPUs (AMD EPYC).", "G₀W₀@r²SCAN quasiparticle energies without the basis correction, with their ground state (8 atoms, 147 k-points, 487 bands, 100 eV screening cutoff): 8.8 min on 4 vCPUs (Intel Xeon).", "G₀W₀@r²SCAN quasiparticle energies with the basis correction, with their ground state (8 atoms, 147 k-points, 298 bands, 100 eV screening cutoff): 7.3 min on 4 vCPUs (Intel Xeon).", "r²SCAN single point, 2 runs (8 atoms): 8 s (75 k-points) and 12 s (200 k-points) on 4 vCPUs (AMD EPYC).", "r²SCAN single point with band energies, 2 runs (8 atoms, 147 k-points): 12 s (bands at 3 k-points) and 25 s (bands at 70 k-points) on 4 vCPUs (AMD EPYC).", "r²SCAN+SOC single point with band energies (8 atoms, 75 k-points, with a search for the band edges over many further k-points): 17 s on 16 vCPUs (AMD EPYC).", "Together these used 1.7 vCPU-hours."]}}